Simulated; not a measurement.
{"material": "amorphous SiO₂/largely crystalline HfO₂ with an oxide layer of 50% Eu and 50% Zr", "family": "dipole layers between amorphous silica and largely crystalline hafnia", "design": {"dopant": "Zr", "codopant": "Eu", "share": 50}, "added_cations_1e14_per_cm2": {"Eu": 3.63, "Zr": 3.63}, "method": "Learned potentials made this structure. NEP89 quenched the two films, and PET-MAD relaxed them, and then, with every mass set to 25 u, melted the middle of the stack at 5000 K, held it at 3200 K for 4.5 ps, cooled it to 1400 K in 9 ps and then to 100 K, and relaxed it. r²SCAN in VASP at 420 eV (PAW, Γ point, dipole correction) then relaxed it for up to 12 steps, towards 0.12 eV/Å. Atoms tagged 0 stayed where the potentials put them, and those tagged 2 moved as one body. A threshold shift is the vacuum step of a blank, which is the same stack with a layer of HfO₂, less this stack's. The learned potential is poor for open 4f shells, so it melted Y in place of Eu, and only the DFT relaxation tells the two apart. There Eu is trivalent, with its 4f electrons held in the core, so their levels are left out of the gap. Our DFT code has no PAW file of Eu, Gd or Yb with 4f in the core, so VASP calculated these cells. The undoped ones are our DFT code's.", "check_against_measurements": "This method missed its check: for six elements, differences between mean shifts were 0.32 V off, where 0.25 was allowed and predicting no change gives 0.44. That supports a large change's direction, and not its size. The other quantities are unchecked. No measured shift was compared for Eu. No measured shift was compared for Zr.", "limits": "There is no silicon channel, gate metal or fixed charge, and the layer was put at the interface by hand. The potentials have no explicit long-range electrostatics. PET-MAD's energies favour large dipoles more than r²SCAN's do, so it probably exaggerates differences between layers. The slab's free faces can set its gap. The melt's height is fixed by an assumed volume for each oxide, which the added thickness mostly repeats.", "note": "This is one small glass. Its step scatters from glass to glass by 0.6 to 1.2 V, depending on the layer, so only the mean of many is a prediction. A state's shares are of its weight inside VASP's PAW spheres, and another division would give other shares.", "zero_of_the_shifts": "The blank only adds HfO₂ to HfO₂, which should shift nothing, yet its vacuum step lies 0.26 ± 0.05 V from that of the stack with no layer, for an unknown cause. So the zero of these shifts is unsure by about that much, and those from the blank were mostly more negative than the measured ones.", "threshold_shift_of_all_cells_V": {"mean": -0.274, "standard_error": 0.07, "cells": 127, "mean_from_the_stack_with_no_layer": -0.013}, "r2SCAN": {"vacuum_step_hafnia_less_silica_eV": -1.948, "slab_gap_eV": 3.781, "highest_filled_state_shares": {"O": 0.98, "Si": 0.01, "Hf": 0.0, "Eu": 0.01, "Zr": 0.01}, "lowest_empty_state_shares": {"O": 0.14, "Si": 0.0, "Hf": 0.85, "Eu": 0.0, "Zr": 0.0}, "threshold_shift_V": 0.423, "largest_force_left_eV_per_angstrom": 0.382, "dopants": {"Eu": {"effective_coordination_number": 5.67, "oxygen_bond_angstrom": 2.329, "share_of_its_oxygens_on_Si": 0.41, "share_of_its_oxygens_on_Hf": 0.45}, "Zr": {"effective_coordination_number": 5.14, "oxygen_bond_angstrom": 2.082, "share_of_its_oxygens_on_Si": 0.2, "share_of_its_oxygens_on_Hf": 0.65}}, "Si_O_Si_bridges": 44, "oxygens_on_one_Si": 9, "O_O_bonds": 0}, "structure_from_the_learned_potentials": {"cell_angstrom": [10.5, 10.5, 29.0], "elements": "O Si Si O O O Si O O O O Si O Si Si O Si Si O O O Si Si O O O O O O O O O Si O O O Si Si O O O Si O O O O Si O Si O Si O O O O Si O O Si Si O O Si Si O O Si O Si O O O Hf O O Hf O O Hf O O O Hf Hf Hf O O Hf O O Hf O O Hf O O O Hf O O O O O O Hf Hf O O O O O O O O O O O Hf Hf O O O O O O Hf Hf O O Hf O O Hf Hf Hf O O O O Hf O Hf Hf Hf O O Eu Eu O Zr Zr O O O Zr O O Eu Zr O Eu O O O O O", "tags": "1101111001111010111110111011011110010100000000110000011001111100100100001221221122211221221112221111111221112112122212211121221222112222211112211111111111111111111111", "positions_angstrom": [[1.395, 0.492, 8.848], [1.696, 8.249, 9.354], [0.545, 3.571, 8.74], [10.455, 2.771, 12.493], [10.108, 3.731, 10.081], [8.142, 2.582, 11.575], [4.939, 3.748, 12.853], [4.433, 6.752, 5.153], [5.133, 9.379, 5.649], [5.402, 9.994, 10.799], [4.843, 5.482, 9.388], [9.725, 2.49, 11.08], [9.884, 1.04, 10.332], [8.955, 9.348, 6.79], [5.131, 9.538, 12.407], [5.259, 4.156, 5.209], [9.663, 9.217, 12.786], [8.7, 6.699, 11.258], [8.945, 0.137, 12.971], [7.157, 4.099, 9.733], [5.761, 0.002, 13.598], [8.358, 6.497, 8.043], [2.186, 9.813, 11.838], [3.419, 3.269, 12.784], [1.841, 2.877, 9.481], [4.256, 7.725, 7.59], [8.865, 6.563, 9.602], [9.61, 5.749, 12.182], [6.817, 6.023, 7.967], [5.582, 3.07, 11.523], [8.901, 8.268, 11.692], [3.522, 9.602, 12.709], [5.342, 0.496, 9.454], [9.848, 2.943, 7.766], [9.446, 10.3, 8.004], [5.813, 3.237, 14.104], [4.066, 5.213, 5.587], [2.353, 1.39, 9.792], [5.896, 3.523, 7.619], [5.955, 1.586, 5.694], [10.474, 4.151, 5.476], [6.244, 3.152, 6.073], [1.408, 8.662, 7.827], [2.59, 8.597, 5.586], [10.284, 9.016, 5.864], [8.441, 7.936, 7.363], [6.242, 6.526, 12.916], [1.75, 0.689, 14.134], [6.064, 0.06, 6.307], [7.864, 3.404, 5.887], [1.165, 8.214, 6.294], [2.559, 4.74, 5.139], [1.379, 4.453, 7.643], [6.599, 1.494, 9.708], [2.082, 0.941, 11.378], [1.242, 4.994, 6.091], [0.971, 6.608, 6.122], [2.479, 6.779, 9.196], [6.846, 2.797, 10.608], [10.426, 10.4, 9.271], [3.914, 1.252, 9.518], [7.139, 6.301, 11.586], [9.262, 3.897, 6.551], [3.867, 6.323, 8.38], [2.618, 9.026, 10.441], [5.434, 0.229, 7.807], [4.122, 8.143, 5.992], [0.215, 8.884, 9.857], [6.134, 4.733, 8.681], [9.126, 5.378, 7.193], [7.634, 10.082, 6.15], [3.843, 5.244, 7.186], [3.95, 2.534, 17.539], [5.598, 7.709, 22.044], [5.597, 10.433, 21.85], [0.317, 2.484, 18.257], [9.097, 7.709, 22.042], [7.349, 5.223, 23.805], [0.544, 7.744, 18.666], [4.316, 8.889, 16.451], [9.1, 10.432, 21.851], [0.347, 2.782, 23.855], [9.097, 3.93, 23.432], [9.092, 5.006, 19.579], [7.131, 7.605, 18.463], [3.846, 5.224, 23.805], [9.096, 2.458, 22.042], [3.882, 7.497, 17.826], [3.847, 8.031, 23.857], [7.347, 2.781, 23.861], [9.036, 0.156, 19.768], [0.39, 1.264, 20.125], [3.588, 6.335, 16.08], [9.099, 9.179, 23.434], [0.348, 8.031, 23.857], [0.348, 10.474, 23.808], [5.302, 8.565, 18.959], [2.158, 4.973, 19.674], [2.444, 8.82, 18.65], [5.619, 6.145, 17.965], [7.301, 6.42, 20.169], [0.155, 9.314, 19.774], [7.665, 9.317, 19.3], [0.346, 5.224, 23.805], [2.098, 3.929, 23.432], [9.366, 7.639, 15.924], [3.816, 6.26, 20.115], [1.996, 6.339, 18.065], [7.347, 10.472, 23.808], [3.882, 0.711, 20.242], [0.35, 3.941, 19.868], [9.099, 5.183, 21.848], [4.005, 3.745, 19.323], [2.098, 10.432, 21.85], [5.598, 5.183, 21.849], [5.598, 2.458, 22.045], [5.35, 0.874, 17.93], [5.598, 3.93, 23.432], [7.347, 6.594, 22.332], [0.388, 1.79, 16.415], [10.472, 5.965, 15.694], [0.482, 6.415, 20.212], [2.098, 2.458, 22.043], [7.53, 8.039, 16.584], [3.848, 2.782, 23.858], [3.847, 1.343, 22.333], [5.64, 4.934, 19.703], [7.348, 8.031, 23.859], [2.097, 5.183, 21.849], [2.098, 9.179, 23.433], [7.356, 3.959, 19.606], [1.266, 4.008, 14.552], [0.347, 6.593, 22.331], [5.598, 9.18, 23.434], [0.346, 1.343, 22.332], [2.097, 7.71, 22.041], [3.847, 10.473, 23.809], [1.909, 3.819, 17.835], [9.308, 3.892, 17.813], [2.044, 10.472, 19.75], [6.995, 6.194, 14.319], [7.347, 1.344, 22.334], [3.847, 6.594, 22.331], [5.71, 10.44, 19.663], [3.729, 1.143, 15.958], [7.276, 1.116, 20.284], [9.71, 4.66, 14.024], [7.516, 1.519, 13.79], [4.998, 5.402, 12.923], [7.826, 2.59, 16.954], [5.284, 10.5, 15.877], [9.609, 8.432, 14.208], [5.966, 3.411, 17.167], [2.218, 1.23, 18.2], [1.765, 2.417, 13.386], [9.006, 1.332, 18.19], [0.213, 8.752, 16.874], [5.472, 5.013, 15.64], [2.008, 5.058, 16.175], [0.788, 9.31, 12.425], [1.617, 0.142, 16.156], [5.607, 8.024, 12.739], [3.639, 3.792, 16.008], [8.383, 3.206, 15.123], [7.138, 0.928, 15.87], [9.185, 6.777, 18.289]]}, "structure_after_r2SCAN": {"cell_angstrom": [10.5, 10.5, 29.0], "elements": "O Si Si O O O Si O O O O Si O Si Si O Si Si O O O Si Si O O O O O O O O O Si O O O Si Si O O O Si O O O O Si O Si O Si O O O O Si O O Si Si O O Si Si O O Si O Si O O O Hf O O Hf O O Hf O O O Hf Hf Hf O O Hf O O Hf O O Hf O O O Hf O O O O O O Hf Hf O O O O O O O O O O O Hf Hf O O O O O O Hf Hf O O Hf O O Hf Hf Hf O O O O Hf O Hf Hf Hf O O Eu Eu O Zr Zr O O O Zr O O Eu Zr O Eu O O O O O", "tags": "1101111001111010111110111011011110010100000000110000011001111100100100001221221122211221221112221111111221112112122212211121221222112222211112211111111111111111111111", "positions_angstrom": [[1.43, 0.5, 8.801], [1.75, 8.317, 9.385], [0.545, 3.571, 8.74], [10.453, 2.662, 12.523], [10.141, 3.714, 10.106], [8.168, 2.578, 11.513], [4.918, 3.588, 12.685], [4.433, 6.752, 5.153], [5.133, 9.379, 5.649], [5.506, 9.889, 10.686], [4.844, 5.468, 9.39], [9.77, 2.44, 11.059], [9.913, 1.029, 10.285], [8.955, 9.348, 6.79], [5.25, 9.384, 12.25], [5.259, 4.156, 5.209], [9.731, 9.118, 12.59], [8.753, 6.695, 11.108], [9.137, 0.083, 12.838], [7.22, 4.068, 9.659], [5.972, -0.16, 13.424], [8.358, 6.497, 8.043], [2.217, 9.882, 12.019], [3.399, 3.092, 12.751], [1.857, 2.863, 9.447], [4.256, 7.725, 7.59], [8.996, 6.542, 9.514], [9.716, 5.805, 12.017], [6.817, 6.023, 7.967], [5.538, 3.015, 11.307], [8.81, 8.27, 11.535], [3.689, 9.448, 12.634], [5.374, 0.47, 9.426], [9.848, 2.943, 7.766], [9.446, 10.3, 8.004], [5.889, 3.04, 13.848], [4.066, 5.213, 5.587], [2.383, 1.376, 9.78], [5.896, 3.523, 7.619], [5.955, 1.586, 5.694], [10.474, 4.151, 5.476], [6.244, 3.152, 6.073], [1.408, 8.662, 7.827], [2.59, 8.597, 5.586], [10.284, 9.016, 5.864], [8.441, 7.936, 7.363], [6.35, 6.374, 12.664], [1.873, 0.25, 13.619], [6.064, 0.06, 6.307], [7.864, 3.404, 5.887], [1.165, 8.214, 6.294], [2.559, 4.74, 5.139], [1.379, 4.453, 7.643], [6.681, 1.417, 9.668], [2.082, 0.971, 11.362], [1.242, 4.994, 6.091], [0.971, 6.608, 6.122], [2.52, 6.825, 9.228], [6.888, 2.759, 10.504], [10.47, 10.392, 9.229], [3.962, 1.247, 9.554], [7.197, 6.183, 11.312], [9.262, 3.897, 6.551], [3.867, 6.323, 8.38], [2.63, 9.149, 10.459], [5.434, 0.229, 7.807], [4.122, 8.143, 5.992], [0.224, 8.892, 9.829], [6.134, 4.733, 8.681], [9.126, 5.378, 7.193], [7.634, 10.082, 6.15], [3.843, 5.244, 7.186], [4.016, 2.441, 17.047], [5.799, 7.5, 21.509], [5.797, 10.224, 21.316], [0.592, 2.327, 17.598], [9.298, 7.5, 21.508], [7.55, 5.014, 23.27], [0.743, 7.594, 18.256], [4.152, 8.936, 16.112], [9.301, 10.223, 21.316], [0.548, 2.573, 23.32], [9.298, 3.721, 22.897], [9.378, 4.84, 19.059], [7.279, 7.459, 18.12], [4.047, 5.014, 23.271], [9.296, 2.249, 21.508], [4.041, 7.371, 17.435], [4.047, 7.822, 23.323], [7.548, 2.572, 23.326], [9.266, 0.017, 19.245], [0.587, 1.099, 19.618], [3.837, 6.324, 15.681], [9.3, 8.97, 22.899], [0.549, 7.822, 23.322], [0.549, 10.265, 23.273], [5.479, 8.47, 18.471], [2.387, 4.764, 19.197], [2.597, 8.635, 18.281], [5.794, 6.029, 17.554], [7.48, 6.121, 19.673], [0.33, 9.151, 19.346], [7.852, 9.179, 18.891], [0.547, 5.015, 23.271], [2.299, 3.72, 22.897], [9.445, 7.568, 15.694], [4.035, 6.092, 19.588], [2.197, 6.204, 17.647], [7.548, 10.263, 23.273], [4.053, 0.55, 19.76], [0.598, 3.717, 19.32], [9.3, 4.974, 21.313], [4.084, 3.554, 18.977], [2.299, 10.223, 21.316], [5.799, 4.974, 21.314], [5.799, 2.249, 21.51], [5.401, 0.768, 17.535], [5.799, 3.721, 22.898], [7.548, 6.385, 21.797], [0.996, 1.776, 15.628], [10.632, 5.994, 15.471], [0.612, 6.191, 19.714], [2.299, 2.248, 21.508], [7.539, 7.892, 16.238], [4.048, 2.573, 23.323], [4.048, 1.134, 21.799], [5.821, 4.655, 19.09], [7.549, 7.822, 23.324], [2.297, 4.974, 21.314], [2.299, 8.97, 22.898], [7.648, 3.731, 18.886], [1.328, 4.124, 14.227], [0.547, 6.384, 21.796], [5.799, 8.97, 22.899], [0.547, 1.134, 21.798], [2.298, 7.5, 21.506], [4.048, 10.264, 23.274], [2.143, 3.691, 17.341], [9.628, 3.745, 17.315], [2.217, 10.33, 19.277], [7.266, 6.009, 13.972], [7.547, 1.134, 21.799], [4.048, 6.385, 21.796], [5.896, 10.318, 19.182], [3.94, 1.102, 15.435], [7.505, 1.006, 19.714], [9.678, 4.7, 13.842], [7.677, 1.476, 13.645], [5.098, 5.254, 12.798], [7.865, 2.551, 16.92], [5.445, 10.378, 15.526], [9.572, 8.297, 13.984], [5.912, 3.379, 17.1], [2.369, 1.044, 17.693], [1.755, 2.259, 13.476], [9.369, 1.151, 17.597], [0.35, 8.68, 16.56], [5.752, 4.888, 15.315], [2.22, 5.066, 15.728], [0.831, 9.035, 12.283], [2.013, -0.285, 15.706], [5.726, 7.868, 12.584], [3.789, 3.74, 15.543], [8.217, 3.316, 15.12], [7.238, 0.881, 15.748], [9.34, 6.667, 17.865]]}, "run_times": ["melt and quench of 2 cells with the learned potential PET-MAD, 64 runs (166 atoms): 3,130 to 5,239 s each on 4 vCPUs (AMD EPYC, Intel Xeon).", "r²SCAN relaxation in VASP, 128 runs (166 atoms): 823 to 12,157 s each on 16 vCPUs (AMD EPYC, Intel Xeon).", "HSE06 single point in VASP, 4 runs (166 atoms): 1,653 to 2,322 s each on 16 vCPUs (AMD EPYC, Intel Xeon)."]}